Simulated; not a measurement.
{"formula": "C17H9Cl2NO3Zn", "space_group": "P-1", "property": "Bader charges", "method": {"name": "r²SCAN+rVV10, with Bader's analysis of the density", "program": "our DFT code", "known_error": "In our tests on over 100 crystals, our DFT code's and VASP's mean charges of an element differed by 0.01 e in the median, and by about 0.3 e at most, in perchlorates, where our DFT code's match a calculation with all the electrons."}, "notes": ["Sites are numbered by element in the order of the structure's list, and are given only where an element's atoms differ by 0.05 e or more.", "A Bader charge is not an oxidation state: in a salt it's usually smaller, and in an alloy it also counts how the atoms share the space.", "Our own script averages the atoms' charges, and gives any maximum of the density on a bond between two like atoms of a non-metal or metalloid to those atoms."], "caution": "The crystal's structure or ground state is in some doubt; see the notes after the results.", "values": {"mean_charges_e": {"N": -1.35, "H": 0.11, "Zn": 1.23, "C": 0.23, "O": -1.14, "Cl": -0.67}, "charges_of_unlike_sites_e": {"H1": 0.13, "H2": 0.1, "H3": 0.13, "H4": 0.13, "H5": 0.12, "H6": 0.09, "H7": 0.07, "H8": 0.07, "H9": 0.12, "C1": 0.53, "C2": -0.02, "C3": 0.06, "C4": 0.01, "C5": 0.5, "C6": 0.0, "C7": 0.53, "C8": 0.55, "C9": 0.07, "C10": 0.91, "C11": 0.91, "C12": -0.01, "C13": -0.02, "C14": -0.02, "C15": -0.02, "C16": -0.04, "C17": -0.03, "O1": -1.12, "O2": -1.19, "O3": -1.12}, "mean_basin_volumes_Å3": {"N": 13.3, "H": 6.2, "Zn": 11.1, "C": 9.3, "O": 15.2, "Cl": 33.2}}, "structure": {"cell": {"a": 8.064, "b": 9.239, "c": 9.807, "alpha": 99.24, "beta": 97.46, "gamma": 91.99}, "sites": [["N", "2i", 0.0567, 0.3407, 0.2059], ["H", "2i", 0.018, 0.1445, 0.6165], ["H", "2i", 0.1141, 0.5981, 0.9463], ["H", "2i", 0.1231, 0.3418, 0.8242], ["H", "2i", 0.2391, 0.9268, 0.8526], ["H", "2i", 0.4106, 0.9812, 0.7673], ["H", "2i", 0.3744, 0.8654, 0.2736], ["H", "2i", 0.3655, 0.6183, 0.1299], ["H", "2i", 0.4359, 0.0846, 0.4972], ["H", "2i", 0.4725, 0.5758, 0.7901], ["Zn", "2i", 0.1324, 0.1434, 0.0971], ["C", "2i", 0.0392, 0.5603, 0.846], ["C", "2i", 0.0433, 0.4177, 0.777], ["C", "2i", 0.0555, 0.7736, 0.4266], ["C", "2i", 0.0546, 0.628, 0.3528], ["C", "2i", 0.1563, 0.8034, 0.5513], ["C", "2i", 0.155, 0.5214, 0.4098], ["C", "2i", 0.1502, 0.3806, 0.3304], ["C", "2i", 0.2554, 0.6975, 0.6075], ["C", "2i", 0.2595, 0.5547, 0.5413], ["C", "2i", 0.2524, 0.2666, 0.3793], ["C", "2i", 0.2983, 0.9094, 0.758], ["C", "2i", 0.359, 0.4432, 0.5953], ["C", "2i", 0.3528, 0.3011, 0.5148], ["C", "2i", 0.4501, 0.7812, 0.3105], ["C", "2i", 0.4439, 0.6413, 0.2302], ["C", "2i", 0.4474, 0.1911, 0.5633], ["C", "2i", 0.4628, 0.4693, 0.7244], ["O", "2i", 0.1816, 0.932, 0.6403], ["O", "2i", 0.2515, 0.1444, 0.3032], ["O", "2i", 0.3414, 0.7593, 0.7298], ["Cl", "2i", 0.1073, 0.8836, 0.081], ["Cl", "2i", 0.3454, 0.2209, 0.9979]], "relaxed_in": "r²SCAN+rVV10", "starting_structure": "a measured one from the Crystallography Open Database"}, "ground_state": {"method": "r²SCAN+rVV10", "program": "our DFT code", "energy_above_hull_meV_per_atom": 237, "magnetic_order": "none"}, "notes_on_the_results": {"notes": ["The remaining notes are on the crystal's structure and ground state.", "Its volume ends 5% smaller than in the measured structure from which it began. The calculation leaves out thermal and zero-point expansion.", "In our tests on crystals of molecules, so narrow a gap in r²SCAN+rVV10 was typically 25 to 40% narrower than HSE06's, which may itself be too narrow."]}, "run_times": {"this_property": ["Our DFT code, r²SCAN+rVV10 single point with Bader charges (66 atoms, 60 k-points): 74 s on 16 vCPUs (Intel Xeon)."]}}